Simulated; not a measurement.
{"material": "amorphous SiO₂/largely crystalline HfO₂ with an oxide layer of 75% Ge and 25% Zr", "family": "dipole layers between amorphous silica and largely crystalline hafnia", "design": {"dopant": "Zr", "codopant": "Ge", "share": 75}, "added_cations_1e14_per_cm2": {"Ge": 5.44, "Zr": 1.81}, "method": "Learned potentials made this structure. NEP89 quenched the two films, and PET-MAD relaxed them, and then, with every mass set to 25 u, melted the middle of the stack at 5000 K, held it at 3200 K for 4.5 ps, cooled it to 1400 K in 9 ps and then to 100 K, and relaxed it. r²SCAN at 500 eV (PAW, Γ point, dipole correction) then relaxed it for up to 12 steps, towards 0.12 eV/Å. Atoms tagged 0 stayed where the potentials put them, and those tagged 2 moved as one body. The undoped stacks' and crystalline oxides' values were calculated beforehand in the DFT code, with the same PAW files. A threshold shift is the vacuum step of a blank, which is the same stack with a layer of HfO₂, less this stack's.", "check_against_measurements": "This method missed its check: for six elements, differences between mean shifts were 0.32 V off, where 0.25 was allowed and predicting no change gives 0.44. That supports a large change's direction, and not its size. The other quantities are unchecked. No measured shift was compared for Ge. No measured shift was compared for Zr.", "limits": "There is no silicon channel, gate metal or fixed charge, and the layer was put at the interface by hand. The potentials have no explicit long-range electrostatics. PET-MAD's energies favour large dipoles more than r²SCAN's do, so it probably exaggerates differences between layers. The slab's free faces can set its gap. The melt's height is fixed by an assumed volume for each oxide, which the added thickness mostly repeats.", "note": "This is one small glass. Its step scatters from glass to glass by 0.6 to 1.2 V, depending on the layer, so only the mean of many is a prediction. A state's shares are as the DFT code divides it among the atoms, and another division would give other shares.", "zero_of_the_shifts": "The blank only adds HfO₂ to HfO₂, which should shift nothing, yet its vacuum step lies 0.26 ± 0.05 V from that of the stack with no layer, for an unknown cause. So the zero of these shifts is unsure by about that much, and those from the blank were mostly more negative than the measured ones. This layer's mean shift is negative from the blank and positive from the stack with no layer, so the calculation doesn't show which way it moves a threshold.", "threshold_shift_of_all_cells_V": {"mean": -0.076, "standard_error": 0.07, "cells": 124, "mean_from_the_stack_with_no_layer": 0.179}, "r2SCAN": {"vacuum_step_hafnia_less_silica_eV": -1.856, "slab_gap_eV": 3.979, "highest_filled_state_shares": {"Si": 0.03, "O": 0.96, "Hf": 0.0, "Zr": 0.01, "Ge": 0.0}, "lowest_empty_state_shares": {"Si": 0.0, "O": 0.39, "Hf": 0.6, "Zr": 0.0, "Ge": 0.0}, "threshold_shift_V": -0.056, "largest_force_left_eV_per_angstrom": 0.072, "dopants": {"Ge": {"effective_coordination_number": 4.25, "oxygen_bond_angstrom": 1.772, "share_of_its_oxygens_on_Si": 0.41, "share_of_its_oxygens_on_Hf": 0.52}, "Zr": {"effective_coordination_number": 4.7, "oxygen_bond_angstrom": 2.018, "share_of_its_oxygens_on_Si": 0.5, "share_of_its_oxygens_on_Hf": 0.3}}, "Si_O_Si_bridges": 38, "oxygens_on_one_Si": 20, "O_O_bonds": 0}, "structure_from_the_learned_potentials": {"cell_angstrom": [10.5, 10.5, 29.0], "elements": "Si Si O O O O Si Si O Si Si Si O O Si O O O O O Si Si Si O Si Si O O Si Si O Si O O O O O Si Si O O O O O O O O O O O Si O Si O O O Si O O O Si O O O O O O O O Si Si O O O O O O O O Hf Hf O Hf Hf O O Hf O O Hf Hf O O O Hf O O O O O O O Hf O O Hf Hf Hf Hf O O Hf Hf O O O Hf Hf O O O O O O Hf O O Hf Hf O O O O Hf O O Hf O O O Hf O Hf O O O O O Zr Ge O O O O O O Ge O Ge Ge O O O Ge Ge Zr O O", "tags": "010100010111011111010101011000001110111100011011101101011010000110011010122222112222222112211212121211111112222112212221112122121212211111221111111111111111111111111111", "positions_angstrom": [[0.085, 1.847, 6.212], [1.14, 8.298, 9.3], [5.733, 1.923, 8.875], [3.455, 3.117, 9.767], [9.48, 2.924, 5.581], [9.494, 8.159, 6.152], [8.336, 3.964, 6.208], [3.407, 8.844, 14.489], [6.788, 7.422, 5.922], [3.622, 2.496, 11.287], [6.938, 1.99, 9.963], [6.076, 8.694, 13.599], [6.843, 3.628, 5.633], [5.344, 6.029, 10.439], [5.837, 7.615, 10.633], [5.004, 3.272, 11.682], [5.626, 7.975, 12.19], [7.465, 8.239, 14.275], [8.656, 5.58, 6.103], [6.602, 1.138, 11.267], [0.212, 9.227, 6.503], [10.403, 3.536, 11.605], [4.4, 2.756, 8.48], [8.975, 4.267, 12.232], [8.275, 7.118, 6.584], [8.653, 7.269, 9.714], [2.318, 7.743, 14.933], [4.267, 8.167, 5.141], [3.259, 9.254, 5.891], [3.869, 7.798, 8.259], [1.657, 8.867, 5.78], [5.261, 3.991, 5.894], [10.134, 3.937, 14.447], [7.419, 8.044, 10.448], [2.074, 9.142, 10.292], [4.216, 2.88, 5.269], [0.813, 10.198, 12.275], [7.168, 10.475, 16.927], [9.025, 7.885, 14.669], [0.056, 2.178, 12.361], [1.594, 2.156, 5.663], [10.28, 0.24, 6.016], [2.362, 7.375, 8.687], [4.866, 8.245, 9.496], [4.654, 1.021, 18.501], [8.092, 7.309, 8.204], [8.34, 1.558, 9.26], [3.457, 0.897, 11.181], [7.196, 3.558, 10.34], [3.715, 9.208, 7.461], [7.761, 4.746, 11.219], [8.416, 0.545, 13.023], [5.203, 6.975, 5.82], [8.502, 5.766, 10.257], [8.313, 3.641, 7.788], [5.953, 10.286, 13.352], [6.896, 1.018, 12.883], [0.012, 2.103, 7.814], [10.245, 7.636, 9.91], [4.516, 6.73, 7.26], [3.172, 1.799, 5.94], [5.078, 5.465, 5.194], [3.427, 1.845, 7.551], [1.013, 4.687, 12.032], [10.061, 3.452, 9.996], [3.462, 0.288, 5.384], [4.916, 3.97, 7.506], [7.082, 0.857, 15.636], [6.738, 5.257, 12.382], [9.313, 2.744, 8.682], [2.312, 4.448, 13.014], [0.502, 9.185, 8.121], [6.706, 2.422, 13.664], [4.207, 4.273, 22.047], [1.73, 2.518, 23.804], [4.539, 6.023, 23.858], [9.789, 2.516, 23.859], [1.731, 6.02, 23.805], [3.076, 4.455, 18.442], [9.467, 6.262, 17.883], [3.096, 9.52, 22.331], [6.979, 9.521, 23.803], [5.684, 7.769, 23.433], [0.433, 4.265, 23.434], [4.207, 0.771, 22.047], [1.679, 7.77, 21.846], [0.432, 7.766, 23.433], [8.604, 9.713, 17.01], [8.096, 9.416, 20.118], [0.435, 0.766, 23.434], [8.347, 9.519, 22.331], [0.652, 5.286, 16.797], [5.626, 5.607, 19.221], [9.459, 0.767, 22.046], [0.656, 3.364, 15.994], [6.93, 7.766, 21.846], [3.352, 10.094, 15.568], [1.73, 9.518, 23.804], [2.242, 0.155, 17.873], [6.981, 6.021, 23.806], [9.248, 7.059, 16.066], [2.454, 7.281, 17.943], [7.07, 4.353, 19.75], [10.404, 8.139, 18.643], [0.173, 2.548, 20.243], [1.544, 7.559, 19.71], [1.462, 4.085, 19.714], [3.096, 6.022, 22.332], [5.682, 0.769, 23.434], [4.538, 9.519, 23.858], [6.977, 2.518, 23.803], [4.184, 9.581, 18.347], [9.337, 2.299, 18.567], [9.79, 6.017, 23.856], [1.679, 4.269, 21.848], [4.732, 7.717, 18.86], [8.346, 2.516, 22.332], [8.347, 6.017, 22.331], [4.536, 2.522, 23.859], [7.943, 6.098, 20.327], [3.001, 2.441, 16.454], [2.785, 2.419, 20.112], [9.457, 4.265, 22.047], [8.011, 2.474, 20.206], [3.097, 2.521, 22.331], [6.929, 0.768, 21.847], [7.635, 4.8, 14.971], [5.682, 4.27, 23.435], [1.468, 0.914, 19.717], [6.927, 4.27, 21.848], [0.382, 5.813, 19.487], [1.679, 0.771, 21.846], [9.458, 7.768, 22.044], [6.606, 7.716, 19.749], [10.102, 0.352, 18.963], [2.946, 6.11, 20.216], [4.349, 2.931, 17.985], [4.183, 5.873, 16.727], [4.208, 7.771, 22.045], [9.789, 9.516, 23.858], [6.302, 1.053, 19.852], [7.945, 7.605, 18.315], [2.374, 6.172, 16.065], [5.508, 9.663, 19.97], [2.698, 2.935, 12.546], [7.46, 1.062, 18.209], [3.574, 5.457, 12.651], [9.42, 6.71, 13.536], [10.232, 0.505, 13.626], [2.343, 0.838, 16.244], [5.878, 9.565, 17.239], [5.911, 3.334, 16.931], [9.938, 9.186, 14.506], [2.133, 4.6, 14.639], [4.898, 8.25, 14.632], [2.529, 9.496, 20.068], [2.4, 10.089, 11.685], [0.943, 1.31, 15.288], [8.97, 5.097, 13.955], [4.005, 6.101, 18.52], [8.613, 4.398, 18.38], [0.811, 2.844, 18.017], [9.213, 2.607, 16.509], [5.066, 5.015, 11.851], [9.101, 9.316, 18.64], [7.268, 2.889, 15.561], [5.536, 2.939, 19.74], [3.245, 9.3, 12.965]]}, "structure_after_r2SCAN": {"cell_angstrom": [10.5, 10.5, 29.0], "elements": "Si Si O O O O Si Si O Si Si Si O O Si O O O O O Si Si Si O Si Si O O Si Si O Si O O O O O Si Si O O O O O O O O O O O Si O Si O O O Si O O O Si O O O O O O O O Si Si O O O O O O O O Hf Hf O Hf Hf O O Hf O O Hf Hf O O O Hf O O O O O O O Hf O O Hf Hf Hf Hf O O Hf Hf O O O Hf Hf O O O O O O Hf O O Hf Hf O O O O Hf O O Hf O O O Hf O Hf O O O O O Zr Ge O O O O O O Ge O Ge Ge O O O Ge Ge Zr O O", "tags": "010100010111011111010101011000001110111100011011101101011010000110011010122222112222222112211212121211111112222112212221112122121212211111221111111111111111111111111111", "positions_angstrom": [[0.085, 1.847, 6.212], [1.134, 8.293, 9.294], [5.733, 1.923, 8.875], [3.464, 3.113, 9.777], [9.48, 2.924, 5.581], [9.494, 8.159, 6.152], [8.336, 3.964, 6.208], [3.301, 8.777, 14.468], [6.788, 7.422, 5.922], [3.602, 2.493, 11.3], [6.934, 1.977, 9.947], [5.974, 8.644, 13.586], [6.843, 3.628, 5.633], [5.331, 5.986, 10.422], [5.816, 7.573, 10.63], [4.971, 3.264, 11.738], [5.565, 7.881, 12.193], [7.36, 8.198, 14.274], [8.656, 5.58, 6.103], [6.552, 1.097, 11.215], [0.212, 9.227, 6.503], [10.338, 3.499, 11.61], [4.4, 2.756, 8.48], [8.903, 4.222, 12.22], [8.275, 7.118, 6.584], [8.64, 7.26, 9.718], [2.208, 7.675, 14.886], [4.267, 8.167, 5.141], [3.259, 9.254, 5.891], [3.869, 7.798, 8.259], [1.657, 8.867, 5.78], [5.261, 3.991, 5.894], [9.964, 3.833, 14.46], [7.395, 8.014, 10.464], [2.059, 9.178, 10.256], [4.216, 2.88, 5.269], [0.804, 10.157, 12.273], [6.855, 10.389, 16.908], [8.908, 7.822, 14.669], [-0.046, 2.127, 12.354], [1.594, 2.156, 5.663], [10.28, 0.24, 6.016], [2.362, 7.375, 8.687], [4.856, 8.228, 9.504], [4.304, 0.975, 18.419], [8.092, 7.309, 8.204], [8.347, 1.555, 9.266], [3.455, 0.891, 11.214], [7.151, 3.547, 10.331], [3.715, 9.208, 7.461], [7.71, 4.74, 11.202], [8.321, 0.347, 12.932], [5.203, 6.975, 5.82], [8.481, 5.755, 10.258], [8.313, 3.641, 7.788], [5.842, 10.227, 13.28], [6.834, 0.921, 12.815], [0.012, 2.103, 7.814], [10.236, 7.627, 9.908], [4.516, 6.73, 7.26], [3.172, 1.799, 5.94], [5.078, 5.465, 5.194], [3.427, 1.845, 7.551], [0.932, 4.657, 12.039], [10.041, 3.449, 9.996], [3.462, 0.288, 5.384], [4.916, 3.97, 7.506], [6.758, 0.771, 15.618], [6.7, 5.243, 12.384], [9.313, 2.744, 8.682], [2.237, 4.43, 13.006], [0.502, 9.185, 8.121], [6.725, 2.333, 13.601], [3.798, 4.205, 22.018], [1.321, 2.45, 23.775], [4.13, 5.955, 23.829], [9.38, 2.448, 23.83], [1.321, 5.952, 23.776], [2.767, 4.347, 18.441], [9.158, 6.17, 17.881], [2.687, 9.452, 22.302], [6.57, 9.453, 23.774], [5.275, 7.701, 23.404], [0.024, 4.197, 23.405], [3.798, 0.703, 22.018], [1.27, 7.702, 21.817], [0.023, 7.698, 23.404], [8.295, 9.629, 16.988], [7.712, 9.325, 20.072], [0.026, 0.698, 23.405], [7.938, 9.451, 22.302], [0.409, 5.12, 16.836], [5.287, 5.541, 19.195], [9.05, 0.699, 22.017], [0.431, 3.24, 16.027], [6.52, 7.698, 21.817], [3.172, 10.027, 15.558], [1.321, 9.45, 23.775], [1.917, 0.04, 17.822], [6.572, 5.953, 23.777], [9.122, 7.019, 16.082], [2.092, 7.225, 17.902], [6.726, 4.284, 19.719], [10.046, 8.06, 18.676], [-0.212, 2.512, 20.227], [1.208, 7.515, 19.675], [1.122, 4.014, 19.683], [2.686, 5.954, 22.302], [5.273, 0.701, 23.405], [4.129, 9.451, 23.829], [6.568, 2.45, 23.774], [3.848, 9.516, 18.317], [8.998, 2.216, 18.573], [9.381, 5.949, 23.827], [1.27, 4.201, 21.819], [4.357, 7.642, 18.854], [7.937, 2.448, 22.303], [7.937, 5.949, 22.302], [4.127, 2.454, 23.83], [7.586, 6.029, 20.297], [2.688, 2.36, 16.407], [2.414, 2.354, 20.144], [9.048, 4.197, 22.018], [7.632, 2.397, 20.185], [2.687, 2.453, 22.302], [6.52, 0.7, 21.818], [7.48, 4.718, 14.99], [5.272, 4.202, 23.406], [1.124, 0.869, 19.657], [6.517, 4.202, 21.819], [0.045, 5.745, 19.463], [1.27, 0.703, 21.817], [9.048, 7.7, 22.015], [6.256, 7.639, 19.691], [9.746, 0.259, 18.994], [2.578, 6.025, 20.187], [4.083, 2.892, 17.88], [3.864, 5.779, 16.731], [3.799, 7.703, 22.016], [9.38, 9.448, 23.829], [5.928, 0.988, 19.806], [7.601, 7.478, 18.263], [2.082, 6.123, 16.043], [5.122, 9.614, 19.948], [2.633, 2.921, 12.533], [7.137, 0.98, 18.19], [3.508, 5.434, 12.646], [9.295, 6.614, 13.569], [10.124, 0.406, 13.561], [2.089, 0.723, 16.208], [5.585, 9.473, 17.271], [5.662, 3.264, 16.846], [9.853, 9.1, 14.496], [1.98, 4.581, 14.614], [4.804, 8.226, 14.639], [2.155, 9.439, 20.045], [2.392, 10.078, 11.673], [0.692, 1.195, 15.264], [8.806, 5.002, 13.952], [3.652, 6.014, 18.52], [8.291, 4.294, 18.367], [0.549, 2.618, 18.05], [8.979, 2.495, 16.513], [5.017, 5.01, 11.856], [8.76, 9.242, 18.625], [7.087, 2.789, 15.531], [5.182, 2.885, 19.665], [3.199, 9.233, 12.939]]}, "run_times": ["melt and quench of 2 cells with the learned potential PET-MAD, 64 runs (168 atoms): 2,061 to 5,232 s each on 4 vCPUs (AMD EPYC, Intel Xeon).", "r²SCAN relaxation, 128 runs (168 atoms): 105 to 713 s each on 16 vCPUs (AMD EPYC, Intel Xeon).", "HSE06 single point, 3 runs (168 atoms): 410 to 518 s each on 16 vCPUs (AMD EPYC)."]}